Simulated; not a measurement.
{"formula": "ZnNi3(P2O7)2", "space_group": "P2_1/c", "property": "band gap", "method": {"name": "HSE06, without phonons or spin–orbit coupling", "program": "dft", "known_error": "In our tests on 44 magnetic insulators of 3d metals, HSE06 missed the measured gap, mostly an edge of absorption, by 0.7 eV on average, and was usually too wide."}, "notes": ["HSE06's band edges were sought on its k-mesh, at points where the ground state's bands lie at or near their edges, and where its own levels pointed to a narrower gap. So a place that symmetry doesn't fix is usually taken from those bands, and is only rough.", "Excitations within a partly filled d shell can absorb light far below this gap.", "Coordinates of k are in the reciprocal axes of the conventional cell.", "The remaining notes are on the crystal's structure and ground state.", "r²SCAN+U can choose the wrong magnetic order, or give one to a crystal that really has none."], "values": {"band_gap_eV": 5.3, "gap_type": "indirect, but nearly direct", "valence_top_at": "near k = (0.36, 0.27, 0.06)", "conduction_bottom_at": "Γ", "least_direct_gap_eV": 5.32, "least_direct_gap_at": "near k = (0.33, 0.23, 0.03)", "sizes_of_the_largest_moments_within_atomic_spheres_μB": {"Ni": 1.74}}, "structure": {"cell": {"a": 7.207, "b": 7.27, "c": 9.58, "beta": 113.9}, "sites": [["Zn", "2a", 0, 0, 0], ["Ni", "2b", 0.5, 0, 0], ["Ni", "4e", 0.32, 0.1281, 0.4789], ["P", "4e", 0.0869, 0.0962, 0.6961], ["P", "4e", 0.3629, 0.7031, 0.1844], ["O", "4e", 0.1229, 0.2422, 0.5955], ["O", "4e", 0.1271, 0.5553, 0.8264], ["O", "4e", 0.1584, 0.5956, 0.153], ["O", "4e", 0.2244, 0.1277, 0.8666], ["O", "4e", 0.2983, 0.6161, 0.5973], ["O", "4e", 0.4764, 0.5831, 0.1152], ["O", "4e", 0.4689, 0.7131, 0.3575]], "relaxed_in": "r²SCAN+U (U = 2.4 eV on Ni)", "starting_structure": "a calculated one from the Materials Project"}, "ground_state": {"method": "r²SCAN+U", "program": "dft", "energy_above_hull_meV_per_atom": 44, "band_gap_eV": 4.04, "magnetic_order": "antiferromagnetic"}, "run_times": {"this_property": ["HSE06 single point with band energies (44 atoms, 18 k-points, bands at 9 k-points, spin-polarised): 70 s on 32 vCPUs (AMD EPYC)."]}}